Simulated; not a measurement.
{"formula": "La2MgPtO6", "space_group": "P2_1/c", "property": "Raman spectrum", "method": {"name": "harmonic modes at Γ, from force constants, Born charges and Raman tensors by perturbation theory in r²SCAN, with Placzek's formula for a powder's areas at 532 nm and 300 K, off resonance", "program": "The DFT code, with our own scripts for the modes, their symmetries and their areas", "known_error": "In our tests on 40 insulators, half of 110 measured Raman lines were met within 1.4%, and nine in ten within 7%; the line of largest area was the one that is measured strongest in 8 of 10 crystals (whose spectra we took from memory), and no efficiency was set against a measured one."}, "notes": ["Strongest means of largest area. Widths aren't calculated, and a narrow line may stand taller.", "Only a few kinds of bond are examined in naming a mode's motion, so it may also stretch others.", "The values leave out spin–orbit coupling.", "The remaining notes are on the crystal's structure and ground state.", "In our tests on compounds of Rh, Ir, Pd, Pt or Au with oxygen or a halogen, the gap in r²SCAN was typically 30 to 50% narrower than HSE06's, which may itself be too wide."], "caution": "Some of these results are doubtful; see the notes after them.", "values": {"lines_allowed_by_symmetry": 24, "strongest_line_cm-1": 675, "strongest_line_percent_of_area": 26, "strongest_line_efficiency_1e-9_per_cm_per_sr": 410, "total_efficiency_1e-9_per_cm_per_sr": 1600, "lines": [{"frequency_cm-1": 87, "symmetry": "Ag", "area_percent_of_strongest": 2, "kinetic_energy_and_motion": "La 91%"}, {"frequency_cm-1": 97, "symmetry": "Bg", "area_percent_of_strongest": 1, "kinetic_energy_and_motion": "La 97%"}, {"frequency_cm-1": 132, "symmetry": "Ag", "area_percent_of_strongest": 19, "kinetic_energy_and_motion": "La 73%, O 27%"}, {"frequency_cm-1": 134, "symmetry": "Ag", "area_percent_of_strongest": 19, "kinetic_energy_and_motion": "La 94%"}, {"frequency_cm-1": 148, "symmetry": "Bg", "area_percent_of_strongest": 11, "kinetic_energy_and_motion": "La 98%"}, {"frequency_cm-1": 159, "symmetry": "Bg", "area_percent_of_strongest": "<1", "kinetic_energy_and_motion": "La 77%, O 23%"}, {"frequency_cm-1": 163, "symmetry": "Bg", "area_percent_of_strongest": 15, "kinetic_energy_and_motion": "O 92%"}, {"frequency_cm-1": 192, "symmetry": "Ag", "area_percent_of_strongest": 3, "kinetic_energy_and_motion": "O 65%, La 35%"}, {"frequency_cm-1": 197, "symmetry": "Bg", "area_percent_of_strongest": 1, "kinetic_energy_and_motion": "O 100%"}, {"frequency_cm-1": 238, "symmetry": "Ag", "area_percent_of_strongest": 5, "kinetic_energy_and_motion": "O 98%"}, {"frequency_cm-1": 266, "symmetry": "Ag", "area_percent_of_strongest": 9, "kinetic_energy_and_motion": "O 96%"}, {"frequency_cm-1": 307, "symmetry": "Ag", "area_percent_of_strongest": 2, "kinetic_energy_and_motion": "O 98%"}, {"frequency_cm-1": 307, "symmetry": "Bg", "area_percent_of_strongest": 3, "kinetic_energy_and_motion": "O 95%"}, {"frequency_cm-1": 356, "symmetry": "Bg", "area_percent_of_strongest": 21, "kinetic_energy_and_motion": "O 91%"}, {"frequency_cm-1": 369, "symmetry": "Bg", "area_percent_of_strongest": 9, "kinetic_energy_and_motion": "O 95%"}, {"frequency_cm-1": 375, "symmetry": "Ag", "area_percent_of_strongest": 32, "kinetic_energy_and_motion": "O 100%"}, {"frequency_cm-1": 382, "symmetry": "Ag", "area_percent_of_strongest": 35, "kinetic_energy_and_motion": "O 100%"}, {"frequency_cm-1": 452, "symmetry": "Bg", "area_percent_of_strongest": "<1", "kinetic_energy_and_motion": "O 100%"}, {"frequency_cm-1": 613, "symmetry": "Bg", "area_percent_of_strongest": 38, "kinetic_energy_and_motion": "O 100%; stretches Pt–O"}, {"frequency_cm-1": 613, "symmetry": "Ag", "area_percent_of_strongest": 20, "kinetic_energy_and_motion": "O 100%; stretches Pt–O"}, {"frequency_cm-1": 616, "symmetry": "Ag", "area_percent_of_strongest": 37, "kinetic_energy_and_motion": "O 100%; stretches Pt–O"}, {"frequency_cm-1": 646, "symmetry": "Bg", "area_percent_of_strongest": "<1", "kinetic_energy_and_motion": "O 100%; stretches Pt–O"}, {"frequency_cm-1": 671, "symmetry": "Bg", "area_percent_of_strongest": "<1", "kinetic_energy_and_motion": "O 100%; stretches Pt–O and Mg–O"}, {"frequency_cm-1": 675, "symmetry": "Ag", "area_percent_of_strongest": 100, "kinetic_energy_and_motion": "O 100%; stretches Pt–O"}], "optical_modes_by_where_symmetry_allows_them": {"Raman": "12Ag + 12Bg", "infrared": "17Au + 16Bu"}, "mean_electronic_permittivity": 5.03}, "structure": {"cell": {"a": 5.589, "b": 5.642, "c": 9.692, "beta": 125.23}, "sites": [["La", "4e", 0.2589, 0.0414, 0.7498], ["Mg", "2a", 0, 0, 0], ["Pt", "2d", 0.5, 0, 0.5], ["O", "4e", 0.1695, 0.0187, 0.2519], ["O", "4e", 0.2567, 0.7087, 0.0443], ["O", "4e", 0.3372, 0.2129, 0.0446]], "relaxed_in": "r²SCAN", "starting_structure": "a calculated one from the Open Quantum Materials Database"}, "ground_state": {"method": "r²SCAN", "program": "dft", "energy_above_hull_meV_per_atom": 0, "magnetic_order": "none"}, "notes_on_the_results": {"notes": ["In the vibration at 675 cm⁻¹, with the largest move of an atom taken as 0.1 Å, the first-order changes of length include +0.09 to +0.10 Å for Pt–O (2.02 Å long), −0.09 Å for Mg–O (2.05 to 2.06 Å long) and −0.02 to +0.01 Å for La–O (2.41 to 2.80 Å long, and changing most at 2.44).", "For the three strongest lines, the sites with at least 15% of the kinetic energy are: O1 (36%), O3 (33%) and O2 (31%) in the Ag line at 675 cm⁻¹; O2 (53%) and O3 (46%) in the Bg line at 613 cm⁻¹; O3 (52%) and O1 (48%) in the Ag line at 616 cm⁻¹. An element's sites are numbered in the structure's order.", "With a least direct gap of only 2.61 eV in r²SCAN, the Raman strengths are rough, and in our test a gap of 1.2 eV gave ZnO the wrong strongest line. They grow fast as a gap narrows, so any error in the gap shows in them, and a laser of 2.33 eV that is near the real gap, or above it, gives other strengths, by resonance.", "A separate calculation of its harmonic spectrum, by frozen waves, found no imaginary mode at its own wavevectors."]}, "run_times": {"this_property": ["r²SCAN DFPT Γ-point phonons, permittivity and Born charges with their ground state (20 atoms, 75 k-points, further k-points of its own for the field's response): 63 s on 16 vCPUs (AMD EPYC).", "r²SCAN DFPT Raman tensors and χ⁽²⁾ with their ground state (20 atoms, 48 k-points, further k-points of its own for the field's response): 2.1 min on 16 vCPUs (Intel Xeon).", "Together these used 51 vCPU-minutes."]}}